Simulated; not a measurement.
{"formula": "La2Ni4InSn3", "space_group": "P-4m2", "property": "Mössbauer parameters", "of": {"nucleus": "119Sn"}, "method": {"name": "r²SCAN", "program": "dft", "known_error": "In our tests its isomer shifts missed 27 measured ones by 0.12 mm/s on average, and its splittings were typically a quarter off, and too large for tin(II)."}, "notes": ["The parameters are for atoms at rest. Velocities are for the γ ray of 23.87 keV. The splitting has the sign of eQVzz, for the excited level's tabulated quadrupole moment Q of −132 mb (Stone, IAEA, INDC(NDS)-0833, 2021). A site's number counts its element's sites in the structure's order.", "The isomer shift is against CaSnO₃ or SnO₂, from the density at the nucleus by a straight line that is fitted to the measured shifts of 27 sites. How well it ranks similar crystals hasn't been tested.", "Spin–orbit coupling is left out, which can move the gradients at and beside In and Sn. In our tests it moved some heavy elements' by next to nothing, and Bi's in Bi₂Se₃ by over half."], "structure": {"cell": {"a": 4.46, "c": 10.227}, "sites": [["La", "2g", 0, 0.5, 0.2394], ["Ni", "1a", 0, 0, 0], ["Ni", "1b", 0.5, 0.5, 0], ["Ni", "2g", 0, 0.5, 0.6311], ["In", "1c", 0.5, 0.5, 0.5], ["Sn", "1d", 0, 0, 0.5], ["Sn", "2g", 0, 0.5, 0.877]], "relaxed_in": "r²SCAN", "starting_structure": "a calculated one from the Alexandria database"}, "values": {"sites": {"Sn1": {"isomer_shift_mm_per_s": 1.69, "quadrupole_splitting_mm_per_s": 0.72, "Vzz_1e21_V_per_m2": -8.74, "asymmetry": 0, "Vzz_axis": "along c"}, "Sn2": {"isomer_shift_mm_per_s": 1.69, "quadrupole_splitting_mm_per_s": -0.06, "Vzz_1e21_V_per_m2": 0.74, "asymmetry": 0.26, "Vzz_axis": "along c (towards a neighbouring Ni)"}}, "mean_isomer_shift_mm_per_s": 1.69}, "ground_state": {"method": "r²SCAN", "program": "dft", "energy_above_hull_meV_per_atom": 0, "magnetic_order": "none"}, "notes_on_the_results": {"notes": ["By Löwdin's projections, Sn1's valence shell holds 1.34 s and 2.94 p electrons, of which the p orbital along the axis of Vzz holds 1.08 electrons, and the two across it 0.93 each on average; Sn2's valence shell holds 1.41 s and 3.12 p electrons, of which the p orbital along the axis of Vzz holds 1.02 electrons, and the two across it 1.05 each on average. These counts move charge from anions to cations, so they compare only between sites with like neighbours, and to about 0.03 electron. In our tests an imbalance of under 0.2 electron followed the gradient poorly. In a few test crystals an s electron was worth about +3.6 mm/s of shift, and a p electron −0.4."]}, "run_times": {"this_property": ["r²SCAN single point with electric field gradients, 2 runs (10 atoms): 24 s (968 k-points) and 54 s (1,960 k-points) on 16 vCPUs (AMD EPYC).", "r²SCAN single point (10 atoms, 432 k-points): 70 s on 4 vCPUs (AMD EPYC).", "Together these used 25 vCPU-minutes."]}}